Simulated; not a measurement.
{"formula": "AgSbSe2", "space_group": "I4_1/amd", "property": "electric field gradients and quadrupole couplings", "method": {"name": "r²SCAN", "program": "dft", "known_error": "These runs use's own PAW data, which differ from the ground state's."}, "notes": ["The gradients are for atoms at rest. Vzz is the tensor's principal value of largest size. A coupling is the size of eQVzz/h, for the isotope's tabulated quadrupole moment Q (Stone, IAEA, INDC(NDS)-0833, 2021).", "Spin–orbit coupling is left out, which can move the gradients at and beside Sb. In our tests it moved some heavy elements' by next to nothing, and Bi's in Bi₂Se₃ by over half.", "The remaining notes are on the crystal's structure and ground state.", "r²SCAN puts Cu's and Ag's filled d levels too high, so such a compound's gap is typically 0.6 to 1.1 eV too narrow, and can close."], "caution": "Some of these results are doubtful; see the notes after them.", "structure": {"origin_choice": 2, "cell": {"a": 5.702, "c": 11.688}, "sites": [["Ag", "4a", 0, 0.75, 0.125], ["Sb", "4b", 0, 0.25, 0.375], ["Se", "8e", 0, 0.25, 0.1291]], "relaxed_in": "r²SCAN", "starting_structure": "a calculated one from the Materials Project"}, "values": {"sites": {"Ag": {"Vzz_1e21_V_per_m2": 3.57, "asymmetry": 0.0}, "Sb": {"Vzz_1e21_V_per_m2": 5.03, "asymmetry": 0.0, "Vzz_axis": "along c (towards a neighbouring Se)", "isotope": "121Sb", "quadrupole_coupling_size_MHz": 66.0, "highest_NQR_line_MHz": 19.8}, "Se": {"Vzz_1e21_V_per_m2": 17.9, "asymmetry": 0.57}}}, "ground_state": {"method": "r²SCAN", "program": "dft", "energy_above_hull_meV_per_atom": 47, "magnetic_order": "none"}, "notes_on_the_results": {"notes": ["By Löwdin's projections in the DFT code, Sb's p orbital along the axis of Vzz holds 0.82 electrons, and the two across it 0.85 each on average. These counts move charge from anions to cations, so they compare only between sites with like neighbours, and to about 0.03 electron. In our tests an imbalance of under 0.2 electron followed the gradient poorly.", "At Ag and Se, a coarser mesh of k-points may change the gradient by up to a quarter, or by 0.04 × 10²¹ V/m² where it is small.", "The remaining notes are on the crystal's structure and ground state.", "The crystal lies 47 meV per atom above another structure of this formula, one built by analogy in space group C2/c."]}, "run_times": {"this_property": ["r²SCAN single point with electric field gradients (8 atoms, 2,025 k-points): 83 s on 4 vCPUs (Intel Xeon).", "r²SCAN single point with electric field gradients on a coarser k-mesh as a check (8 atoms, 972 k-points): 32 s on 4 vCPUs (Intel Xeon).", "r²SCAN single point (8 atoms, 200 k-points): 11 s on 4 vCPUs (AMD EPYC).", "Together these used 8.4 vCPU-minutes."]}}